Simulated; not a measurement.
{"formula": "C7H7NO6Zn", "space_group": "C2/c", "property": "effective masses", "method": {"name": "r²SCAN+rVV10 without spin–orbit coupling or phonons, as the bare bands' conductivity masses, averaged over each edge's carriers at 300 K", "program": "The DFT code and BoltzTraP2 26.3.1"}, "notes": ["The layers lie in the ab plane.", "A carrier's mass is the harmonic mean over directions.", "The distance to the next band is the least at one k-point, among the states within 0.1 eV of the edge.", "Coordinates of k are in the reciprocal axes of the conventional cell.", "The remaining notes are on the crystal's structure and ground state.", "The gap in r²SCAN+rVV10 is typically 20 to 30% too narrow, by our tests."], "caution": "Some of these results are doubtful; see the notes after them.", "values": {"electron_mass_mₑ": 3.8, "electron_masses_by_direction_mₑ": {"at 4° from c": 2.7, "at 4° from the normal to the bc plane": 4.7, "along b": 5.1}, "electron_mass_within_layers_mₑ": 4.7, "electron_density_of_states_mass_mₑ": 4.9, "effective_density_of_conduction_states_at_300_K_per_cm3": 2.7e+20, "conduction_bottom_at": "near k = (0.57, 0.03, −0.47)", "distance_to_the_next_conduction_band_eV": 0.0, "hole_mass_mₑ": 5.1, "hole_masses_by_direction_mₑ": {"at 13° from c": 3.7, "along b": 3.9, "at 13° from the normal to the bc plane": 16}, "hole_mass_within_layers_mₑ": 5.5, "hole_density_of_states_mass_mₑ": 13, "effective_density_of_valence_states_at_300_K_per_cm3": 1.1e+21, "valence_top_at": "near k = (0.27, 0.79, −0.34)", "distance_to_the_next_valence_band_eV": 0.0}, "structure": {"cell": {"a": 9.986, "b": 11.892, "c": 7.042, "beta": 106.44}, "sites": [["N", "4e", 0, 0.1577, 0.25], ["H", "4e", 0, 0.8327, 0.25], ["H", "8f", 0.0735, 0.4019, 0.6216], ["H", "8f", 0.1101, 0.2743, 0.6042], ["H", "8f", 0.1964, 0.1493, 0.2112], ["Zn", "4e", 0, 0.3428, 0.25], ["C", "4e", 0, 0.9238, 0.25], ["C", "8f", 0.1108, 0.0999, 0.2318], ["C", "8f", 0.1171, 0.017, 0.7371], ["C", "8f", 0.246, 0.0779, 0.7282], ["O", "8f", 0.0395, 0.3324, 0.548], ["O", "8f", 0.1424, 0.4773, 0.2527], ["O", "8f", 0.2413, 0.1823, 0.7034]], "relaxed_in": "r²SCAN+rVV10", "starting_structure": "a measured one from the Crystallography Open Database"}, "ground_state": {"method": "r²SCAN+rVV10", "program": "dft", "energy_above_hull_meV_per_atom": 139, "magnetic_order": "none"}, "notes_on_the_results": {"on_the_method": {"known_error": "We have no test on bands as narrow as its electrons' and holes', whose masses depend strongly on the functional, and whose real carriers often hop as small polarons."}}, "run_times": {"this_property": ["r²SCAN+rVV10 single point with band energies, 7 runs (44 atoms, 24 k-points): from 7 s (bands at 2 k-points) to 36 s (bands at 320 k-points) on 16 vCPUs (AMD EPYC), summing to 2.6 min.", "BoltzTraP2, band interpolation and Boltzmann transport (44 atoms, 10 bands, 561 irreducible k-points): 38 s on 4 vCPUs (AMD EPYC).", "Together these used 44 vCPU-minutes."]}}